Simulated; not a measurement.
{"series": "infrared bands: on several surfaces: Hf(NEtMe)₄ binds at X–H and loses NEtMe as HNEtMe", "what_changes": "the surface", "about": "These values are gathered from the members' own records, and the series may have further members that aren't given here. A pair of members is compared in the methods that have both. The methods disagree on it if two put it in opposite orders, each by more than any stated margin, and it's otherwise too close to tell if one is within that margin. Signs are counted likewise. A percentage is null where the mean size is within the margin. Agreement between methods doesn't show that they're right.", "quantities": [{"quantity": "the harmonic wavenumber of the mean N–H stretch of NH₂ on A, after the step, in cm⁻¹", "methods_and_checks": [{"for": ["AlN(10-10), with one NH₂ on each top Al and one H on each top N"], "about": "Plane-wave PAW DFT on slabs in VASP 6.6.1, with each method's force constants at its own minimum, for the atoms around the named group alone. In the quantity's name, M stands for an added group's central atom, A for one of the face's own atoms other than C, N, O or a chalcogen, and Hal for a halogen. A mean is over r²SCAN+rVV10's modes of that motion, by our code's assignment, whatever their phase or intensity, so neither it nor a highest mode need be where a member's band peaks. The other methods' modes are matched to those. Anharmonicity, which these values lack, lowers a stretch of H by about 4%, or more if it's hydrogen-bonded. Against 31 measured bands of groups on semiconductors, r²SCAN+rVV10's wavenumbers (with anharmonicity for stretches of H, and otherwise harmonic) are a median 0.6% off, or 12 cm⁻¹, with 12 too high. 30 are within 6%, and the worst is 7% off. Of 23 differences of 20 cm⁻¹ or more between like bands, 23 have the right sign, and their median error is 30%. That passed our marks, which were a median of 2.5%, nine in ten within 6%, four signs in five, and differences to 50%."}, {"for": ["β-Si₃N₄(0001) with 6.0 NH₂ and 6.0 NH per nm²"], "about": "Plane-wave PAW DFT on slabs in VASP 6.6.1, with each method's force constants at its own minimum, for the atoms around the named group alone. In the quantity's name, M stands for an added group's central atom, A for one of the face's own atoms other than C, N, O or a chalcogen, and Hal for a halogen. A mean is over r²SCAN+rVV10's modes of that motion, by our code's assignment, whatever their phase or intensity, so neither it nor a highest mode need be where a member's band peaks. The other methods' modes are matched to those. Anharmonicity, which these values lack, lowers a stretch of H by about 4%, or more if it's hydrogen-bonded. Against 27 measured bands of groups on oxides and nitrides, mostly as powders or films, r²SCAN+rVV10's wavenumbers (with anharmonicity for stretches of H, and otherwise harmonic) are a median 1.5% off, or 27 cm⁻¹, with 11 too high. 25 are within 6%, and the worst is 9% off. Of 24 differences of 20 cm⁻¹ or more between like bands, 19 have the right sign, and their median error is 60%. 2 more measured bands couldn't be matched with a calculated one. 1 hadn't finished, and couldn't turn the verdict. That missed our marks, which were a median of 2.5%, nine in ten within 6%, four signs in five, and differences to 50%."}], "members": [{"member": "AlN(10-10), with one NH₂ on each top Al and one H on each top N", "note": "Here it's the mean N–H stretch of NH₂ on Al. Its own record lists a doubt.", "r²SCAN+rVV10": 3537.0, "rev-vdW-DF2": 3432.0, "PBEsol": 3421.0}, {"member": "β-Si₃N₄(0001) with 6.0 NH₂ and 6.0 NH per nm²", "note": "Here it's the mean N–H stretch of NH₂ on Si.", "r²SCAN+rVV10": 3524.0, "rev-vdW-DF2": 3414.0, "PBEsol": 3437.0}], "agreement": {"margin": 10.0, "all methods": {"on_each_member's_sign": {"agree": 2, "disagree": 0}, "on_each_pair's_order": {"agree": 0, "disagree": 1}}, "rev-vdW-DF2 against r²SCAN+rVV10": {"on_each_member's_sign": {"agree": 2, "disagree": 0}, "on_each_pair's_order": {"agree": 1, "disagree": 0}, "mean_difference": -108.0, "mean_absolute_difference_as_percent_of_the_mean_size": 3.0, "mean_absolute_difference_in_changes_between_members_as_percent_of_their_mean_size": 38.5}, "PBEsol against r²SCAN+rVV10": {"on_each_member's_sign": {"agree": 2, "disagree": 0}, "on_each_pair's_order": {"agree": 0, "disagree": 1}, "mean_difference": -102.0, "mean_absolute_difference_as_percent_of_the_mean_size": 2.9, "mean_absolute_difference_in_changes_between_members_as_percent_of_their_mean_size": 223.1}}}, {"quantity": "the harmonic wavenumber of the mean N–H stretch of weakly hydrogen-bonded NH₂ on A and M, after the step, in cm⁻¹", "methods_and_checks": [{"for": ["AlN(10-10), with one NH₂ on each top Al and one H on each top N"], "about": "Plane-wave PAW DFT on slabs in VASP 6.6.1, with each method's force constants at its own minimum, for the atoms around the named group alone. In the quantity's name, M stands for an added group's central atom, A for one of the face's own atoms other than C, N, O or a chalcogen, and Hal for a halogen. A mean is over r²SCAN+rVV10's modes of that motion, by our code's assignment, whatever their phase or intensity, so neither it nor a highest mode need be where a member's band peaks. The other methods' modes are matched to those. Anharmonicity, which these values lack, lowers a stretch of H by about 4%, or more if it's hydrogen-bonded. Against 31 measured bands of groups on semiconductors, r²SCAN+rVV10's wavenumbers (with anharmonicity for stretches of H, and otherwise harmonic) are a median 0.6% off, or 12 cm⁻¹, with 12 too high. 30 are within 6%, and the worst is 7% off. Of 23 differences of 20 cm⁻¹ or more between like bands, 23 have the right sign, and their median error is 30%. That passed our marks, which were a median of 2.5%, nine in ten within 6%, four signs in five, and differences to 50%."}, {"for": ["α-cristobalite SiO₂(101) with 4.9 NH₂ per nm²"], "about": "Plane-wave PAW DFT on slabs in VASP 6.6.1, with each method's force constants at its own minimum, for the atoms around the named group alone. In the quantity's name, M stands for an added group's central atom, A for one of the face's own atoms other than C, N, O or a chalcogen, and Hal for a halogen. A mean is over r²SCAN+rVV10's modes of that motion, by our code's assignment, whatever their phase or intensity, so neither it nor a highest mode need be where a member's band peaks. The other methods' modes are matched to those. Anharmonicity, which these values lack, lowers a stretch of H by about 4%, or more if it's hydrogen-bonded. Against 27 measured bands of groups on oxides and nitrides, mostly as powders or films, r²SCAN+rVV10's wavenumbers (with anharmonicity for stretches of H, and otherwise harmonic) are a median 1.5% off, or 27 cm⁻¹, with 11 too high. 25 are within 6%, and the worst is 9% off. Of 24 differences of 20 cm⁻¹ or more between like bands, 19 have the right sign, and their median error is 60%. 2 more measured bands couldn't be matched with a calculated one. 1 hadn't finished, and couldn't turn the verdict. That missed our marks, which were a median of 2.5%, nine in ten within 6%, four signs in five, and differences to 50%."}], "members": [{"member": "AlN(10-10), with one NH₂ on each top Al and one H on each top N", "note": "Here it's the mean N–H stretch of weakly hydrogen-bonded NH₂ on Al and Hf. Its own record lists a doubt.", "r²SCAN+rVV10": 3395.0, "rev-vdW-DF2": 3290.0, "PBEsol": 3296.0}, {"member": "α-cristobalite SiO₂(101) with 4.9 NH₂ per nm²", "note": "Here it's the mean N–H stretch of weakly hydrogen-bonded NH₂ on Hf and Si.", "r²SCAN+rVV10": 3381.0, "rev-vdW-DF2": 3252.0, "PBEsol": 3209.0}], "agreement": {"margin": 10.0, "all methods": {"on_each_member's_sign": {"agree": 2, "disagree": 0}, "on_each_pair's_order": {"agree": 1, "disagree": 0}}, "rev-vdW-DF2 against r²SCAN+rVV10": {"on_each_member's_sign": {"agree": 2, "disagree": 0}, "on_each_pair's_order": {"agree": 1, "disagree": 0}, "mean_difference": -117.0, "mean_absolute_difference_as_percent_of_the_mean_size": 3.5, "mean_absolute_difference_in_changes_between_members_as_percent_of_their_mean_size": 171.4}, "PBEsol against r²SCAN+rVV10": {"on_each_member's_sign": {"agree": 2, "disagree": 0}, "on_each_pair's_order": {"agree": 1, "disagree": 0}, "mean_difference": -136.0, "mean_absolute_difference_as_percent_of_the_mean_size": 4.0, "mean_absolute_difference_in_changes_between_members_as_percent_of_their_mean_size": 521.4}}}, {"quantity": "the harmonic wavenumber of the mean N–H stretch of weakly hydrogen-bonded NH on A and M, after the step, in cm⁻¹", "methods_and_checks": [{"for": ["AlN(10-10), with one NH₂ on each top Al and one H on each top N"], "about": "Plane-wave PAW DFT on slabs in VASP 6.6.1, with each method's force constants at its own minimum, for the atoms around the named group alone. In the quantity's name, M stands for an added group's central atom, A for one of the face's own atoms other than C, N, O or a chalcogen, and Hal for a halogen. A mean is over r²SCAN+rVV10's modes of that motion, by our code's assignment, whatever their phase or intensity, so neither it nor a highest mode need be where a member's band peaks. The other methods' modes are matched to those. Anharmonicity, which these values lack, lowers a stretch of H by about 4%, or more if it's hydrogen-bonded. Against 31 measured bands of groups on semiconductors, r²SCAN+rVV10's wavenumbers (with anharmonicity for stretches of H, and otherwise harmonic) are a median 0.6% off, or 12 cm⁻¹, with 12 too high. 30 are within 6%, and the worst is 7% off. Of 23 differences of 20 cm⁻¹ or more between like bands, 23 have the right sign, and their median error is 30%. That passed our marks, which were a median of 2.5%, nine in ten within 6%, four signs in five, and differences to 50%."}, {"for": ["β-Si₃N₄(0001) with 6.0 NH₂ and 6.0 NH per nm²"], "about": "Plane-wave PAW DFT on slabs in VASP 6.6.1, with each method's force constants at its own minimum, for the atoms around the named group alone. In the quantity's name, M stands for an added group's central atom, A for one of the face's own atoms other than C, N, O or a chalcogen, and Hal for a halogen. A mean is over r²SCAN+rVV10's modes of that motion, by our code's assignment, whatever their phase or intensity, so neither it nor a highest mode need be where a member's band peaks. The other methods' modes are matched to those. Anharmonicity, which these values lack, lowers a stretch of H by about 4%, or more if it's hydrogen-bonded. Against 27 measured bands of groups on oxides and nitrides, mostly as powders or films, r²SCAN+rVV10's wavenumbers (with anharmonicity for stretches of H, and otherwise harmonic) are a median 1.5% off, or 27 cm⁻¹, with 11 too high. 25 are within 6%, and the worst is 9% off. Of 24 differences of 20 cm⁻¹ or more between like bands, 19 have the right sign, and their median error is 60%. 2 more measured bands couldn't be matched with a calculated one. 1 hadn't finished, and couldn't turn the verdict. That missed our marks, which were a median of 2.5%, nine in ten within 6%, four signs in five, and differences to 50%."}], "members": [{"member": "AlN(10-10), with one NH₂ on each top Al and one H on each top N", "note": "Here it's the mean N–H stretch of weakly hydrogen-bonded NH on Al and Hf. Its own record lists a doubt.", "r²SCAN+rVV10": 3401.0, "rev-vdW-DF2": 3294.0, "PBEsol": 3295.0}, {"member": "β-Si₃N₄(0001) with 6.0 NH₂ and 6.0 NH per nm²", "note": "Here it's the mean N–H stretch of weakly hydrogen-bonded NH on Hf and Si.", "r²SCAN+rVV10": 3514.0, "rev-vdW-DF2": 3402.0, "PBEsol": 3402.0}], "agreement": {"margin": 10.0, "all methods": {"on_each_member's_sign": {"agree": 2, "disagree": 0}, "on_each_pair's_order": {"agree": 1, "disagree": 0}}, "rev-vdW-DF2 against r²SCAN+rVV10": {"on_each_member's_sign": {"agree": 2, "disagree": 0}, "on_each_pair's_order": {"agree": 1, "disagree": 0}, "mean_difference": -110.0, "mean_absolute_difference_as_percent_of_the_mean_size": 3.2, "mean_absolute_difference_in_changes_between_members_as_percent_of_their_mean_size": 4.4}, "PBEsol against r²SCAN+rVV10": {"on_each_member's_sign": {"agree": 2, "disagree": 0}, "on_each_pair's_order": {"agree": 1, "disagree": 0}, "mean_difference": -109.0, "mean_absolute_difference_as_percent_of_the_mean_size": 3.2, "mean_absolute_difference_in_changes_between_members_as_percent_of_their_mean_size": 5.3}}}, {"quantity": "the harmonic wavenumber of the mean C–H stretch of CH₃ on C, after the step, in cm⁻¹", "methods_and_checks": [{"for": ["AlN(10-10), with one NH₂ on each top Al and one H on each top N", "Ge(100)-(2×1), with one H on each dimer atom", "Ge(100)-(2×1), with one OH and one H on each dimer, and every OH on the same side of the row", "Si(100)-(2×1), with one H on each dimer atom", "Si(100)-(2×1), with one NH₂ and one H on each dimer, and every NH₂ on the same side of the row", "Si(100)-(2×1), with one OH and one H on each dimer, and every OH on the same side of the row", "Si(111), with one H on each top Si atom", "Si₀.₅Ge₀.₅(100)-(2×1), with one H on each dimer atom"], "about": "Plane-wave PAW DFT on slabs in VASP 6.6.1, with each method's force constants at its own minimum, for the atoms around the named group alone. In the quantity's name, M stands for an added group's central atom, A for one of the face's own atoms other than C, N, O or a chalcogen, and Hal for a halogen. A mean is over r²SCAN+rVV10's modes of that motion, by our code's assignment, whatever their phase or intensity, so neither it nor a highest mode need be where a member's band peaks. The other methods' modes are matched to those. Anharmonicity, which these values lack, lowers a stretch of H by about 4%, or more if it's hydrogen-bonded. Against 31 measured bands of groups on semiconductors, r²SCAN+rVV10's wavenumbers (with anharmonicity for stretches of H, and otherwise harmonic) are a median 0.6% off, or 12 cm⁻¹, with 12 too high. 30 are within 6%, and the worst is 7% off. Of 23 differences of 20 cm⁻¹ or more between like bands, 23 have the right sign, and their median error is 30%. That passed our marks, which were a median of 2.5%, nine in ten within 6%, four signs in five, and differences to 50%."}, {"for": ["amorphous SiO₂ with 4.1 OH per nm²", "α-cristobalite SiO₂(101) with 4.9 NH₂ per nm²", "α-cristobalite SiO₂(101) with 4.9 single silanols per nm²", "β-Si₃N₄(0001) with 6.0 NH₂ and 6.0 NH per nm²"], "about": "Plane-wave PAW DFT on slabs in VASP 6.6.1, with each method's force constants at its own minimum, for the atoms around the named group alone. In the quantity's name, M stands for an added group's central atom, A for one of the face's own atoms other than C, N, O or a chalcogen, and Hal for a halogen. A mean is over r²SCAN+rVV10's modes of that motion, by our code's assignment, whatever their phase or intensity, so neither it nor a highest mode need be where a member's band peaks. The other methods' modes are matched to those. Anharmonicity, which these values lack, lowers a stretch of H by about 4%, or more if it's hydrogen-bonded. Against 27 measured bands of groups on oxides and nitrides, mostly as powders or films, r²SCAN+rVV10's wavenumbers (with anharmonicity for stretches of H, and otherwise harmonic) are a median 1.5% off, or 27 cm⁻¹, with 11 too high. 25 are within 6%, and the worst is 9% off. Of 24 differences of 20 cm⁻¹ or more between like bands, 19 have the right sign, and their median error is 60%. 2 more measured bands couldn't be matched with a calculated one. 1 hadn't finished, and couldn't turn the verdict. That missed our marks, which were a median of 2.5%, nine in ten within 6%, four signs in five, and differences to 50%."}], "members": [{"member": "AlN(10-10), with one NH₂ on each top Al and one H on each top N", "note": "Its own record lists a doubt.", "r²SCAN+rVV10": 3066.0, "rev-vdW-DF2": 2988.0, "PBEsol": 2995.0}, {"member": "Ge(100)-(2×1), with one H on each dimer atom", "r²SCAN+rVV10": 3071.0, "rev-vdW-DF2": 2989.0, "PBEsol": 3005.0}, {"member": "Ge(100)-(2×1), with one OH and one H on each dimer, and every OH on the same side of the row", "r²SCAN+rVV10": 3058.0, "rev-vdW-DF2": 2978.0, "PBEsol": 2994.0}, {"member": "Si(100)-(2×1), with one H on each dimer atom", "r²SCAN+rVV10": 3064.0, "rev-vdW-DF2": 2982.0, "PBEsol": 3004.0}, {"member": "Si(100)-(2×1), with one NH₂ and one H on each dimer, and every NH₂ on the same side of the row", "r²SCAN+rVV10": 3059.0, "rev-vdW-DF2": 2976.0, "PBEsol": 2996.0}, {"member": "Si(100)-(2×1), with one OH and one H on each dimer, and every OH on the same side of the row", "r²SCAN+rVV10": 3067.0, "rev-vdW-DF2": 2983.0, "PBEsol": 3001.0}, {"member": "Si(111), with one H on each top Si atom", "r²SCAN+rVV10": 3064.0, "rev-vdW-DF2": 2983.0, "PBEsol": 3004.0}, {"member": "Si₀.₅Ge₀.₅(100)-(2×1), with one H on each dimer atom", "r²SCAN+rVV10": 3067.0, "rev-vdW-DF2": 2987.0, "PBEsol": 3007.0}, {"member": "amorphous SiO₂ with 4.1 OH per nm²", "r²SCAN+rVV10": 3074.0, "rev-vdW-DF2": 2990.0}, {"member": "α-cristobalite SiO₂(101) with 4.9 NH₂ per nm²", "r²SCAN+rVV10": 3059.0, "rev-vdW-DF2": 2977.0, "PBEsol": 2991.0}, {"member": "α-cristobalite SiO₂(101) with 4.9 single silanols per nm²", "r²SCAN+rVV10": 3067.0, "rev-vdW-DF2": 2989.0}, {"member": "β-Si₃N₄(0001) with 6.0 NH₂ and 6.0 NH per nm²", "r²SCAN+rVV10": 3062.0, "rev-vdW-DF2": 2982.0, "PBEsol": 2995.0}], "agreement": {"margin": 10.0, "all methods": {"on_each_member's_sign": {"agree": 12, "disagree": 0}, "on_each_pair's_order": {"agree": 5, "disagree": 0, "too_close_to_tell": 61}}, "rev-vdW-DF2 against r²SCAN+rVV10": {"on_each_member's_sign": {"agree": 12, "disagree": 0}, "on_each_pair's_order": {"agree": 6, "disagree": 0, "too_close_to_tell": 60}, "mean_difference": -81.2, "mean_absolute_difference_as_percent_of_the_mean_size": 2.6, "mean_absolute_difference_in_changes_between_members_as_percent_of_their_mean_size": null}, "PBEsol against r²SCAN+rVV10": {"on_each_member's_sign": {"agree": 10, "disagree": 0}, "on_each_pair's_order": {"agree": 2, "disagree": 0, "too_close_to_tell": 43}, "mean_difference": -64.5, "mean_absolute_difference_as_percent_of_the_mean_size": 2.1, "mean_absolute_difference_in_changes_between_members_as_percent_of_their_mean_size": null}}}, {"quantity": "the harmonic wavenumber of the mean C–H stretch of CH₂ on C and N, after the step, in cm⁻¹", "methods_and_checks": [{"for": ["AlN(10-10), with one NH₂ on each top Al and one H on each top N", "Ge(100)-(2×1), with one H on each dimer atom", "Ge(100)-(2×1), with one OH and one H on each dimer, and every OH on the same side of the row", "Si(100)-(2×1), with one H on each dimer atom", "Si(100)-(2×1), with one NH₂ and one H on each dimer, and every NH₂ on the same side of the row", "Si(100)-(2×1), with one OH and one H on each dimer, and every OH on the same side of the row", "Si(111), with one H on each top Si atom", "Si₀.₅Ge₀.₅(100)-(2×1), with one H on each dimer atom"], "about": "Plane-wave PAW DFT on slabs in VASP 6.6.1, with each method's force constants at its own minimum, for the atoms around the named group alone. In the quantity's name, M stands for an added group's central atom, A for one of the face's own atoms other than C, N, O or a chalcogen, and Hal for a halogen. A mean is over r²SCAN+rVV10's modes of that motion, by our code's assignment, whatever their phase or intensity, so neither it nor a highest mode need be where a member's band peaks. The other methods' modes are matched to those. Anharmonicity, which these values lack, lowers a stretch of H by about 4%, or more if it's hydrogen-bonded. Against 31 measured bands of groups on semiconductors, r²SCAN+rVV10's wavenumbers (with anharmonicity for stretches of H, and otherwise harmonic) are a median 0.6% off, or 12 cm⁻¹, with 12 too high. 30 are within 6%, and the worst is 7% off. Of 23 differences of 20 cm⁻¹ or more between like bands, 23 have the right sign, and their median error is 30%. That passed our marks, which were a median of 2.5%, nine in ten within 6%, four signs in five, and differences to 50%."}, {"for": ["amorphous SiO₂ with 4.1 OH per nm²", "α-cristobalite SiO₂(101) with 4.9 NH₂ per nm²", "α-cristobalite SiO₂(101) with 4.9 single silanols per nm²", "β-Si₃N₄(0001) with 6.0 NH₂ and 6.0 NH per nm²"], "about": "Plane-wave PAW DFT on slabs in VASP 6.6.1, with each method's force constants at its own minimum, for the atoms around the named group alone. In the quantity's name, M stands for an added group's central atom, A for one of the face's own atoms other than C, N, O or a chalcogen, and Hal for a halogen. A mean is over r²SCAN+rVV10's modes of that motion, by our code's assignment, whatever their phase or intensity, so neither it nor a highest mode need be where a member's band peaks. The other methods' modes are matched to those. Anharmonicity, which these values lack, lowers a stretch of H by about 4%, or more if it's hydrogen-bonded. Against 27 measured bands of groups on oxides and nitrides, mostly as powders or films, r²SCAN+rVV10's wavenumbers (with anharmonicity for stretches of H, and otherwise harmonic) are a median 1.5% off, or 27 cm⁻¹, with 11 too high. 25 are within 6%, and the worst is 9% off. Of 24 differences of 20 cm⁻¹ or more between like bands, 19 have the right sign, and their median error is 60%. 2 more measured bands couldn't be matched with a calculated one. 1 hadn't finished, and couldn't turn the verdict. That missed our marks, which were a median of 2.5%, nine in ten within 6%, four signs in five, and differences to 50%."}], "members": [{"member": "AlN(10-10), with one NH₂ on each top Al and one H on each top N", "note": "Its own record lists a doubt.", "r²SCAN+rVV10": 2929.0, "rev-vdW-DF2": 2848.0, "PBEsol": 2858.0}, {"member": "Ge(100)-(2×1), with one H on each dimer atom", "r²SCAN+rVV10": 2954.0, "rev-vdW-DF2": 2874.0, "PBEsol": 2885.0}, {"member": "Ge(100)-(2×1), with one OH and one H on each dimer, and every OH on the same side of the row", "r²SCAN+rVV10": 2943.0, "rev-vdW-DF2": 2862.0, "PBEsol": 2873.0}, {"member": "Si(100)-(2×1), with one H on each dimer atom", "r²SCAN+rVV10": 2964.0, "rev-vdW-DF2": 2888.0, "PBEsol": 2891.0}, {"member": "Si(100)-(2×1), with one NH₂ and one H on each dimer, and every NH₂ on the same side of the row", "r²SCAN+rVV10": 2947.0, "rev-vdW-DF2": 2864.0, "PBEsol": 2878.0}, {"member": "Si(100)-(2×1), with one OH and one H on each dimer, and every OH on the same side of the row", "r²SCAN+rVV10": 2961.0, "rev-vdW-DF2": 2875.0, "PBEsol": 2892.0}, {"member": "Si(111), with one H on each top Si atom", "r²SCAN+rVV10": 2991.0, "rev-vdW-DF2": 2912.0, "PBEsol": 2921.0}, {"member": "Si₀.₅Ge₀.₅(100)-(2×1), with one H on each dimer atom", "r²SCAN+rVV10": 2966.0, "rev-vdW-DF2": 2889.0, "PBEsol": 2895.0}, {"member": "amorphous SiO₂ with 4.1 OH per nm²", "r²SCAN+rVV10": 2953.0, "rev-vdW-DF2": 2872.0}, {"member": "α-cristobalite SiO₂(101) with 4.9 NH₂ per nm²", "r²SCAN+rVV10": 2953.0, "rev-vdW-DF2": 2870.0, "PBEsol": 2876.0}, {"member": "α-cristobalite SiO₂(101) with 4.9 single silanols per nm²", "r²SCAN+rVV10": 2965.0, "rev-vdW-DF2": 2880.0}, {"member": "β-Si₃N₄(0001) with 6.0 NH₂ and 6.0 NH per nm²", "r²SCAN+rVV10": 2937.0, "rev-vdW-DF2": 2857.0, "PBEsol": 2864.0}], "agreement": {"margin": 10.0, "all methods": {"on_each_member's_sign": {"agree": 12, "disagree": 0}, "on_each_pair's_order": {"agree": 40, "disagree": 0, "too_close_to_tell": 26}}, "rev-vdW-DF2 against r²SCAN+rVV10": {"on_each_member's_sign": {"agree": 12, "disagree": 0}, "on_each_pair's_order": {"agree": 41, "disagree": 0, "too_close_to_tell": 25}, "mean_difference": -81.0, "mean_absolute_difference_as_percent_of_the_mean_size": 2.7, "mean_absolute_difference_in_changes_between_members_as_percent_of_their_mean_size": 18.9}, "PBEsol against r²SCAN+rVV10": {"on_each_member's_sign": {"agree": 10, "disagree": 0}, "on_each_pair's_order": {"agree": 30, "disagree": 0, "too_close_to_tell": 15}, "mean_difference": -71.2, "mean_absolute_difference_as_percent_of_the_mean_size": 2.4, "mean_absolute_difference_in_changes_between_members_as_percent_of_their_mean_size": 13.6}}}, {"quantity": "the harmonic wavenumber of the mean scissor of NH₂ on A and M, after the step, in cm⁻¹", "methods_and_checks": [{"for": ["AlN(10-10), with one NH₂ on each top Al and one H on each top N", "Si(100)-(2×1), with one NH₂ and one H on each dimer, and every NH₂ on the same side of the row"], "about": "Plane-wave PAW DFT on slabs in VASP 6.6.1, with each method's force constants at its own minimum, for the atoms around the named group alone. In the quantity's name, M stands for an added group's central atom, A for one of the face's own atoms other than C, N, O or a chalcogen, and Hal for a halogen. A mean is over r²SCAN+rVV10's modes of that motion, by our code's assignment, whatever their phase or intensity, so neither it nor a highest mode need be where a member's band peaks. The other methods' modes are matched to those. Anharmonicity, which these values lack, lowers a stretch of H by about 4%, or more if it's hydrogen-bonded. Against 31 measured bands of groups on semiconductors, r²SCAN+rVV10's wavenumbers (with anharmonicity for stretches of H, and otherwise harmonic) are a median 0.6% off, or 12 cm⁻¹, with 12 too high. 30 are within 6%, and the worst is 7% off. Of 23 differences of 20 cm⁻¹ or more between like bands, 23 have the right sign, and their median error is 30%. That passed our marks, which were a median of 2.5%, nine in ten within 6%, four signs in five, and differences to 50%."}, {"for": ["α-cristobalite SiO₂(101) with 4.9 NH₂ per nm²", "β-Si₃N₄(0001) with 6.0 NH₂ and 6.0 NH per nm²"], "about": "Plane-wave PAW DFT on slabs in VASP 6.6.1, with each method's force constants at its own minimum, for the atoms around the named group alone. In the quantity's name, M stands for an added group's central atom, A for one of the face's own atoms other than C, N, O or a chalcogen, and Hal for a halogen. A mean is over r²SCAN+rVV10's modes of that motion, by our code's assignment, whatever their phase or intensity, so neither it nor a highest mode need be where a member's band peaks. The other methods' modes are matched to those. Anharmonicity, which these values lack, lowers a stretch of H by about 4%, or more if it's hydrogen-bonded. Against 27 measured bands of groups on oxides and nitrides, mostly as powders or films, r²SCAN+rVV10's wavenumbers (with anharmonicity for stretches of H, and otherwise harmonic) are a median 1.5% off, or 27 cm⁻¹, with 11 too high. 25 are within 6%, and the worst is 9% off. Of 24 differences of 20 cm⁻¹ or more between like bands, 19 have the right sign, and their median error is 60%. 2 more measured bands couldn't be matched with a calculated one. 1 hadn't finished, and couldn't turn the verdict. That missed our marks, which were a median of 2.5%, nine in ten within 6%, four signs in five, and differences to 50%."}], "members": [{"member": "AlN(10-10), with one NH₂ on each top Al and one H on each top N", "note": "Here it's the mean scissor of NH₂ on Al and Hf. Its own record lists a doubt.", "r²SCAN+rVV10": 1579.0, "rev-vdW-DF2": 1540.0, "PBEsol": 1512.0}, {"member": "Si(100)-(2×1), with one NH₂ and one H on each dimer, and every NH₂ on the same side of the row", "note": "Here it's the mean scissor of NH₂ on Hf and Si.", "r²SCAN+rVV10": 1566.0, "rev-vdW-DF2": 1524.0, "PBEsol": 1496.0}, {"member": "α-cristobalite SiO₂(101) with 4.9 NH₂ per nm²", "note": "Here it's the mean scissor of NH₂ on Hf and Si.", "r²SCAN+rVV10": 1602.0, "rev-vdW-DF2": 1562.0, "PBEsol": 1537.0}, {"member": "β-Si₃N₄(0001) with 6.0 NH₂ and 6.0 NH per nm²", "note": "Here it's the mean scissor of NH₂ on Hf and Si.", "r²SCAN+rVV10": 1573.0, "rev-vdW-DF2": 1531.0, "PBEsol": 1505.0}], "agreement": {"margin": 10.0, "all methods": {"on_each_member's_sign": {"agree": 4, "disagree": 0}, "on_each_pair's_order": {"agree": 4, "disagree": 0, "too_close_to_tell": 2}}, "rev-vdW-DF2 against r²SCAN+rVV10": {"on_each_member's_sign": {"agree": 4, "disagree": 0}, "on_each_pair's_order": {"agree": 4, "disagree": 0, "too_close_to_tell": 2}, "mean_difference": -40.8, "mean_absolute_difference_as_percent_of_the_mean_size": 2.6, "mean_absolute_difference_in_changes_between_members_as_percent_of_their_mean_size": 9.6}, "PBEsol against r²SCAN+rVV10": {"on_each_member's_sign": {"agree": 4, "disagree": 0}, "on_each_pair's_order": {"agree": 4, "disagree": 0, "too_close_to_tell": 2}, "mean_difference": -67.5, "mean_absolute_difference_as_percent_of_the_mean_size": 4.3, "mean_absolute_difference_in_changes_between_members_as_percent_of_their_mean_size": 14.0}}}, {"quantity": "the harmonic wavenumber of the mean umbrella of CH₃ on N, after the step, in cm⁻¹", "methods_and_checks": [{"for": ["AlN(10-10), with one NH₂ on each top Al and one H on each top N", "Ge(100)-(2×1), with one H on each dimer atom", "Ge(100)-(2×1), with one OH and one H on each dimer, and every OH on the same side of the row", "Si(100)-(2×1), with one H on each dimer atom", "Si(100)-(2×1), with one NH₂ and one H on each dimer, and every NH₂ on the same side of the row", "Si(100)-(2×1), with one OH and one H on each dimer, and every OH on the same side of the row", "Si(111), with one H on each top Si atom", "Si₀.₅Ge₀.₅(100)-(2×1), with one H on each dimer atom"], "about": "Plane-wave PAW DFT on slabs in VASP 6.6.1, with each method's force constants at its own minimum, for the atoms around the named group alone. In the quantity's name, M stands for an added group's central atom, A for one of the face's own atoms other than C, N, O or a chalcogen, and Hal for a halogen. A mean is over r²SCAN+rVV10's modes of that motion, by our code's assignment, whatever their phase or intensity, so neither it nor a highest mode need be where a member's band peaks. The other methods' modes are matched to those. Anharmonicity, which these values lack, lowers a stretch of H by about 4%, or more if it's hydrogen-bonded. Against 31 measured bands of groups on semiconductors, r²SCAN+rVV10's wavenumbers (with anharmonicity for stretches of H, and otherwise harmonic) are a median 0.6% off, or 12 cm⁻¹, with 12 too high. 30 are within 6%, and the worst is 7% off. Of 23 differences of 20 cm⁻¹ or more between like bands, 23 have the right sign, and their median error is 30%. That passed our marks, which were a median of 2.5%, nine in ten within 6%, four signs in five, and differences to 50%."}, {"for": ["amorphous SiO₂ with 4.1 OH per nm²", "α-cristobalite SiO₂(101) with 4.9 NH₂ per nm²", "α-cristobalite SiO₂(101) with 4.9 single silanols per nm²", "β-Si₃N₄(0001) with 6.0 NH₂ and 6.0 NH per nm²"], "about": "Plane-wave PAW DFT on slabs in VASP 6.6.1, with each method's force constants at its own minimum, for the atoms around the named group alone. In the quantity's name, M stands for an added group's central atom, A for one of the face's own atoms other than C, N, O or a chalcogen, and Hal for a halogen. A mean is over r²SCAN+rVV10's modes of that motion, by our code's assignment, whatever their phase or intensity, so neither it nor a highest mode need be where a member's band peaks. The other methods' modes are matched to those. Anharmonicity, which these values lack, lowers a stretch of H by about 4%, or more if it's hydrogen-bonded. Against 27 measured bands of groups on oxides and nitrides, mostly as powders or films, r²SCAN+rVV10's wavenumbers (with anharmonicity for stretches of H, and otherwise harmonic) are a median 1.5% off, or 27 cm⁻¹, with 11 too high. 25 are within 6%, and the worst is 9% off. Of 24 differences of 20 cm⁻¹ or more between like bands, 19 have the right sign, and their median error is 60%. 2 more measured bands couldn't be matched with a calculated one. 1 hadn't finished, and couldn't turn the verdict. That missed our marks, which were a median of 2.5%, nine in ten within 6%, four signs in five, and differences to 50%."}], "members": [{"member": "AlN(10-10), with one NH₂ on each top Al and one H on each top N", "note": "Its own record lists a doubt.", "r²SCAN+rVV10": 1430.0, "rev-vdW-DF2": 1390.0, "PBEsol": 1364.0}, {"member": "Ge(100)-(2×1), with one H on each dimer atom", "r²SCAN+rVV10": 1444.0, "rev-vdW-DF2": 1403.0, "PBEsol": 1378.0}, {"member": "Ge(100)-(2×1), with one OH and one H on each dimer, and every OH on the same side of the row", "r²SCAN+rVV10": 1439.0, "rev-vdW-DF2": 1401.0, "PBEsol": 1376.0}, {"member": "Si(100)-(2×1), with one H on each dimer atom", "r²SCAN+rVV10": 1437.0, "rev-vdW-DF2": 1396.0, "PBEsol": 1373.0}, {"member": "Si(100)-(2×1), with one NH₂ and one H on each dimer, and every NH₂ on the same side of the row", "r²SCAN+rVV10": 1433.0, "rev-vdW-DF2": 1395.0, "PBEsol": 1368.0}, {"member": "Si(100)-(2×1), with one OH and one H on each dimer, and every OH on the same side of the row", "r²SCAN+rVV10": 1436.0, "rev-vdW-DF2": 1399.0, "PBEsol": 1375.0}, {"member": "Si(111), with one H on each top Si atom", "r²SCAN+rVV10": 1441.0, "rev-vdW-DF2": 1401.0, "PBEsol": 1377.0}, {"member": "Si₀.₅Ge₀.₅(100)-(2×1), with one H on each dimer atom", "r²SCAN+rVV10": 1438.0, "rev-vdW-DF2": 1398.0, "PBEsol": 1374.0}, {"member": "amorphous SiO₂ with 4.1 OH per nm²", "r²SCAN+rVV10": 1439.0, "rev-vdW-DF2": 1399.0}, {"member": "α-cristobalite SiO₂(101) with 4.9 NH₂ per nm²", "r²SCAN+rVV10": 1433.0, "rev-vdW-DF2": 1394.0, "PBEsol": 1368.0}, {"member": "α-cristobalite SiO₂(101) with 4.9 single silanols per nm²", "r²SCAN+rVV10": 1436.0, "rev-vdW-DF2": 1397.0}, {"member": "β-Si₃N₄(0001) with 6.0 NH₂ and 6.0 NH per nm²", "r²SCAN+rVV10": 1431.0, "rev-vdW-DF2": 1393.0, "PBEsol": 1366.0}], "agreement": {"margin": 10.0, "all methods": {"on_each_member's_sign": {"agree": 12, "disagree": 0}, "on_each_pair's_order": {"agree": 2, "disagree": 0, "too_close_to_tell": 64}}, "rev-vdW-DF2 against r²SCAN+rVV10": {"on_each_member's_sign": {"agree": 12, "disagree": 0}, "on_each_pair's_order": {"agree": 2, "disagree": 0, "too_close_to_tell": 64}, "mean_difference": -39.2, "mean_absolute_difference_as_percent_of_the_mean_size": 2.7, "mean_absolute_difference_in_changes_between_members_as_percent_of_their_mean_size": null}, "PBEsol against r²SCAN+rVV10": {"on_each_member's_sign": {"agree": 10, "disagree": 0}, "on_each_pair's_order": {"agree": 3, "disagree": 0, "too_close_to_tell": 42}, "mean_difference": -64.3, "mean_absolute_difference_as_percent_of_the_mean_size": 4.5, "mean_absolute_difference_in_changes_between_members_as_percent_of_their_mean_size": null}}}, {"quantity": "the harmonic wavenumber of the mean umbrella of CH₃ on C, after the step, in cm⁻¹", "methods_and_checks": [{"for": ["AlN(10-10), with one NH₂ on each top Al and one H on each top N", "Ge(100)-(2×1), with one H on each dimer atom", "Ge(100)-(2×1), with one OH and one H on each dimer, and every OH on the same side of the row", "Si(100)-(2×1), with one H on each dimer atom", "Si(100)-(2×1), with one NH₂ and one H on each dimer, and every NH₂ on the same side of the row", "Si(100)-(2×1), with one OH and one H on each dimer, and every OH on the same side of the row", "Si(111), with one H on each top Si atom", "Si₀.₅Ge₀.₅(100)-(2×1), with one H on each dimer atom"], "about": "Plane-wave PAW DFT on slabs in VASP 6.6.1, with each method's force constants at its own minimum, for the atoms around the named group alone. In the quantity's name, M stands for an added group's central atom, A for one of the face's own atoms other than C, N, O or a chalcogen, and Hal for a halogen. A mean is over r²SCAN+rVV10's modes of that motion, by our code's assignment, whatever their phase or intensity, so neither it nor a highest mode need be where a member's band peaks. The other methods' modes are matched to those. Anharmonicity, which these values lack, lowers a stretch of H by about 4%, or more if it's hydrogen-bonded. Against 31 measured bands of groups on semiconductors, r²SCAN+rVV10's wavenumbers (with anharmonicity for stretches of H, and otherwise harmonic) are a median 0.6% off, or 12 cm⁻¹, with 12 too high. 30 are within 6%, and the worst is 7% off. Of 23 differences of 20 cm⁻¹ or more between like bands, 23 have the right sign, and their median error is 30%. That passed our marks, which were a median of 2.5%, nine in ten within 6%, four signs in five, and differences to 50%."}, {"for": ["amorphous SiO₂ with 4.1 OH per nm²", "α-cristobalite SiO₂(101) with 4.9 NH₂ per nm²", "α-cristobalite SiO₂(101) with 4.9 single silanols per nm²", "β-Si₃N₄(0001) with 6.0 NH₂ and 6.0 NH per nm²"], "about": "Plane-wave PAW DFT on slabs in VASP 6.6.1, with each method's force constants at its own minimum, for the atoms around the named group alone. In the quantity's name, M stands for an added group's central atom, A for one of the face's own atoms other than C, N, O or a chalcogen, and Hal for a halogen. A mean is over r²SCAN+rVV10's modes of that motion, by our code's assignment, whatever their phase or intensity, so neither it nor a highest mode need be where a member's band peaks. The other methods' modes are matched to those. Anharmonicity, which these values lack, lowers a stretch of H by about 4%, or more if it's hydrogen-bonded. Against 27 measured bands of groups on oxides and nitrides, mostly as powders or films, r²SCAN+rVV10's wavenumbers (with anharmonicity for stretches of H, and otherwise harmonic) are a median 1.5% off, or 27 cm⁻¹, with 11 too high. 25 are within 6%, and the worst is 9% off. Of 24 differences of 20 cm⁻¹ or more between like bands, 19 have the right sign, and their median error is 60%. 2 more measured bands couldn't be matched with a calculated one. 1 hadn't finished, and couldn't turn the verdict. That missed our marks, which were a median of 2.5%, nine in ten within 6%, four signs in five, and differences to 50%."}], "members": [{"member": "AlN(10-10), with one NH₂ on each top Al and one H on each top N", "note": "Its own record lists a doubt.", "r²SCAN+rVV10": 1377.0, "rev-vdW-DF2": 1344.0, "PBEsol": 1321.0}, {"member": "Ge(100)-(2×1), with one H on each dimer atom", "r²SCAN+rVV10": 1387.0, "rev-vdW-DF2": 1350.0, "PBEsol": 1328.0}, {"member": "Ge(100)-(2×1), with one OH and one H on each dimer, and every OH on the same side of the row", "r²SCAN+rVV10": 1382.0, "rev-vdW-DF2": 1346.0, "PBEsol": 1326.0}, {"member": "Si(100)-(2×1), with one H on each dimer atom", "r²SCAN+rVV10": 1380.0, "rev-vdW-DF2": 1344.0, "PBEsol": 1322.0}, {"member": "Si(100)-(2×1), with one NH₂ and one H on each dimer, and every NH₂ on the same side of the row", "r²SCAN+rVV10": 1372.0, "rev-vdW-DF2": 1337.0, "PBEsol": 1315.0}, {"member": "Si(100)-(2×1), with one OH and one H on each dimer, and every OH on the same side of the row", "r²SCAN+rVV10": 1382.0, "rev-vdW-DF2": 1348.0, "PBEsol": 1327.0}, {"member": "Si(111), with one H on each top Si atom", "r²SCAN+rVV10": 1381.0, "rev-vdW-DF2": 1348.0, "PBEsol": 1326.0}, {"member": "Si₀.₅Ge₀.₅(100)-(2×1), with one H on each dimer atom", "r²SCAN+rVV10": 1381.0, "rev-vdW-DF2": 1346.0, "PBEsol": 1323.0}, {"member": "amorphous SiO₂ with 4.1 OH per nm²", "r²SCAN+rVV10": 1390.0, "rev-vdW-DF2": 1353.0}, {"member": "α-cristobalite SiO₂(101) with 4.9 NH₂ per nm²", "r²SCAN+rVV10": 1384.0, "rev-vdW-DF2": 1350.0, "PBEsol": 1327.0}, {"member": "α-cristobalite SiO₂(101) with 4.9 single silanols per nm²", "r²SCAN+rVV10": 1381.0, "rev-vdW-DF2": 1346.0}, {"member": "β-Si₃N₄(0001) with 6.0 NH₂ and 6.0 NH per nm²", "r²SCAN+rVV10": 1373.0, "rev-vdW-DF2": 1338.0, "PBEsol": 1316.0}], "agreement": {"margin": 10.0, "all methods": {"on_each_member's_sign": {"agree": 12, "disagree": 0}, "on_each_pair's_order": {"agree": 6, "disagree": 0, "too_close_to_tell": 60}}, "rev-vdW-DF2 against r²SCAN+rVV10": {"on_each_member's_sign": {"agree": 12, "disagree": 0}, "on_each_pair's_order": {"agree": 6, "disagree": 0, "too_close_to_tell": 60}, "mean_difference": -35.0, "mean_absolute_difference_as_percent_of_the_mean_size": 2.5, "mean_absolute_difference_in_changes_between_members_as_percent_of_their_mean_size": null}, "PBEsol against r²SCAN+rVV10": {"on_each_member's_sign": {"agree": 10, "disagree": 0}, "on_each_pair's_order": {"agree": 4, "disagree": 0, "too_close_to_tell": 41}, "mean_difference": -56.8, "mean_absolute_difference_as_percent_of_the_mean_size": 4.1, "mean_absolute_difference_in_changes_between_members_as_percent_of_their_mean_size": null}}}, {"quantity": "the harmonic wavenumber of the highest heavy-atom stretch of NH₂ on A and M, after the step, in cm⁻¹", "methods_and_checks": [{"for": ["AlN(10-10), with one NH₂ on each top Al and one H on each top N", "Si(100)-(2×1), with one NH₂ and one H on each dimer, and every NH₂ on the same side of the row"], "about": "Plane-wave PAW DFT on slabs in VASP 6.6.1, with each method's force constants at its own minimum, for the atoms around the named group alone. In the quantity's name, M stands for an added group's central atom, A for one of the face's own atoms other than C, N, O or a chalcogen, and Hal for a halogen. A mean is over r²SCAN+rVV10's modes of that motion, by our code's assignment, whatever their phase or intensity, so neither it nor a highest mode need be where a member's band peaks. The other methods' modes are matched to those. Anharmonicity, which these values lack, lowers a stretch of H by about 4%, or more if it's hydrogen-bonded. Against 31 measured bands of groups on semiconductors, r²SCAN+rVV10's wavenumbers (with anharmonicity for stretches of H, and otherwise harmonic) are a median 0.6% off, or 12 cm⁻¹, with 12 too high. 30 are within 6%, and the worst is 7% off. Of 23 differences of 20 cm⁻¹ or more between like bands, 23 have the right sign, and their median error is 30%. That passed our marks, which were a median of 2.5%, nine in ten within 6%, four signs in five, and differences to 50%."}, {"for": ["α-cristobalite SiO₂(101) with 4.9 NH₂ per nm²", "β-Si₃N₄(0001) with 6.0 NH₂ and 6.0 NH per nm²"], "about": "Plane-wave PAW DFT on slabs in VASP 6.6.1, with each method's force constants at its own minimum, for the atoms around the named group alone. In the quantity's name, M stands for an added group's central atom, A for one of the face's own atoms other than C, N, O or a chalcogen, and Hal for a halogen. A mean is over r²SCAN+rVV10's modes of that motion, by our code's assignment, whatever their phase or intensity, so neither it nor a highest mode need be where a member's band peaks. The other methods' modes are matched to those. Anharmonicity, which these values lack, lowers a stretch of H by about 4%, or more if it's hydrogen-bonded. Against 27 measured bands of groups on oxides and nitrides, mostly as powders or films, r²SCAN+rVV10's wavenumbers (with anharmonicity for stretches of H, and otherwise harmonic) are a median 1.5% off, or 27 cm⁻¹, with 11 too high. 25 are within 6%, and the worst is 9% off. Of 24 differences of 20 cm⁻¹ or more between like bands, 19 have the right sign, and their median error is 60%. 2 more measured bands couldn't be matched with a calculated one. 1 hadn't finished, and couldn't turn the verdict. That missed our marks, which were a median of 2.5%, nine in ten within 6%, four signs in five, and differences to 50%."}], "members": [{"member": "AlN(10-10), with one NH₂ on each top Al and one H on each top N", "note": "Here it's the highest heavy-atom stretch of NH₂ on Al and Hf. Its own record lists a doubt.", "r²SCAN+rVV10": 675.0, "rev-vdW-DF2": 654.0, "PBEsol": 654.0}, {"member": "Si(100)-(2×1), with one NH₂ and one H on each dimer, and every NH₂ on the same side of the row", "note": "Here it's the highest heavy-atom stretch of NH₂ on Hf and Si.", "r²SCAN+rVV10": 716.0, "rev-vdW-DF2": 687.0, "PBEsol": 693.0}, {"member": "α-cristobalite SiO₂(101) with 4.9 NH₂ per nm²", "note": "Here it's the highest heavy-atom stretch of NH₂ on Hf and Si.", "r²SCAN+rVV10": 791.0, "rev-vdW-DF2": 766.0, "PBEsol": 783.0}, {"member": "β-Si₃N₄(0001) with 6.0 NH₂ and 6.0 NH per nm²", "note": "Here it's the highest heavy-atom stretch of NH₂ on Hf and Si.", "r²SCAN+rVV10": 797.0, "rev-vdW-DF2": 770.0, "PBEsol": 778.0}], "agreement": {"margin": 10.0, "all methods": {"on_each_member's_sign": {"agree": 4, "disagree": 0}, "on_each_pair's_order": {"agree": 5, "disagree": 0, "too_close_to_tell": 1}}, "rev-vdW-DF2 against r²SCAN+rVV10": {"on_each_member's_sign": {"agree": 4, "disagree": 0}, "on_each_pair's_order": {"agree": 5, "disagree": 0, "too_close_to_tell": 1}, "mean_difference": -25.5, "mean_absolute_difference_as_percent_of_the_mean_size": 3.4, "mean_absolute_difference_in_changes_between_members_as_percent_of_their_mean_size": 5.9}, "PBEsol against r²SCAN+rVV10": {"on_each_member's_sign": {"agree": 4, "disagree": 0}, "on_each_pair's_order": {"agree": 5, "disagree": 0, "too_close_to_tell": 1}, "mean_difference": -17.8, "mean_absolute_difference_as_percent_of_the_mean_size": 2.4, "mean_absolute_difference_in_changes_between_members_as_percent_of_their_mean_size": 10.7}}}, {"quantity": "the harmonic wavenumber of the mean C–H stretch of CH₃ on N, after the step, in cm⁻¹", "methods_and_checks": [{"for": ["Ge(100)-(2×1), with one H on each dimer atom", "Ge(100)-(2×1), with one OH and one H on each dimer, and every OH on the same side of the row", "Si(100)-(2×1), with one H on each dimer atom", "Si(100)-(2×1), with one NH₂ and one H on each dimer, and every NH₂ on the same side of the row", "Si(100)-(2×1), with one OH and one H on each dimer, and every OH on the same side of the row", "Si(111), with one H on each top Si atom", "Si₀.₅Ge₀.₅(100)-(2×1), with one H on each dimer atom"], "about": "Plane-wave PAW DFT on slabs in VASP 6.6.1, with each method's force constants at its own minimum, for the atoms around the named group alone. In the quantity's name, M stands for an added group's central atom, A for one of the face's own atoms other than C, N, O or a chalcogen, and Hal for a halogen. A mean is over r²SCAN+rVV10's modes of that motion, by our code's assignment, whatever their phase or intensity, so neither it nor a highest mode need be where a member's band peaks. The other methods' modes are matched to those. Anharmonicity, which these values lack, lowers a stretch of H by about 4%, or more if it's hydrogen-bonded. Against 31 measured bands of groups on semiconductors, r²SCAN+rVV10's wavenumbers (with anharmonicity for stretches of H, and otherwise harmonic) are a median 0.6% off, or 12 cm⁻¹, with 12 too high. 30 are within 6%, and the worst is 7% off. Of 23 differences of 20 cm⁻¹ or more between like bands, 23 have the right sign, and their median error is 30%. That passed our marks, which were a median of 2.5%, nine in ten within 6%, four signs in five, and differences to 50%."}, {"for": ["amorphous SiO₂ with 4.1 OH per nm²", "α-cristobalite SiO₂(101) with 4.9 NH₂ per nm²"], "about": "Plane-wave PAW DFT on slabs in VASP 6.6.1, with each method's force constants at its own minimum, for the atoms around the named group alone. In the quantity's name, M stands for an added group's central atom, A for one of the face's own atoms other than C, N, O or a chalcogen, and Hal for a halogen. A mean is over r²SCAN+rVV10's modes of that motion, by our code's assignment, whatever their phase or intensity, so neither it nor a highest mode need be where a member's band peaks. The other methods' modes are matched to those. Anharmonicity, which these values lack, lowers a stretch of H by about 4%, or more if it's hydrogen-bonded. Against 27 measured bands of groups on oxides and nitrides, mostly as powders or films, r²SCAN+rVV10's wavenumbers (with anharmonicity for stretches of H, and otherwise harmonic) are a median 1.5% off, or 27 cm⁻¹, with 11 too high. 25 are within 6%, and the worst is 9% off. Of 24 differences of 20 cm⁻¹ or more between like bands, 19 have the right sign, and their median error is 60%. 2 more measured bands couldn't be matched with a calculated one. 1 hadn't finished, and couldn't turn the verdict. That missed our marks, which were a median of 2.5%, nine in ten within 6%, four signs in five, and differences to 50%."}], "members": [{"member": "Ge(100)-(2×1), with one H on each dimer atom", "r²SCAN+rVV10": 2969.0, "rev-vdW-DF2": 2889.0, "PBEsol": 2891.0}, {"member": "Ge(100)-(2×1), with one OH and one H on each dimer, and every OH on the same side of the row", "r²SCAN+rVV10": 2989.0, "rev-vdW-DF2": 2909.0, "PBEsol": 2920.0}, {"member": "Si(100)-(2×1), with one H on each dimer atom", "r²SCAN+rVV10": 2989.0, "rev-vdW-DF2": 2911.0, "PBEsol": 2916.0}, {"member": "Si(100)-(2×1), with one NH₂ and one H on each dimer, and every NH₂ on the same side of the row", "r²SCAN+rVV10": 2985.0, "rev-vdW-DF2": 2901.0, "PBEsol": 2913.0}, {"member": "Si(100)-(2×1), with one OH and one H on each dimer, and every OH on the same side of the row", "r²SCAN+rVV10": 2991.0, "rev-vdW-DF2": 2908.0, "PBEsol": 2922.0}, {"member": "Si(111), with one H on each top Si atom", "r²SCAN+rVV10": 2983.0, "rev-vdW-DF2": 2904.0, "PBEsol": 2901.0}, {"member": "Si₀.₅Ge₀.₅(100)-(2×1), with one H on each dimer atom", "r²SCAN+rVV10": 2983.0, "rev-vdW-DF2": 2899.0, "PBEsol": 2908.0}, {"member": "amorphous SiO₂ with 4.1 OH per nm²", "r²SCAN+rVV10": 3008.0, "rev-vdW-DF2": 2929.0}, {"member": "α-cristobalite SiO₂(101) with 4.9 NH₂ per nm²", "r²SCAN+rVV10": 2987.0, "rev-vdW-DF2": 2909.0, "PBEsol": 2914.0}], "agreement": {"margin": 10.0, "all methods": {"on_each_member's_sign": {"agree": 9, "disagree": 0}, "on_each_pair's_order": {"agree": 13, "disagree": 0, "too_close_to_tell": 23}}, "rev-vdW-DF2 against r²SCAN+rVV10": {"on_each_member's_sign": {"agree": 9, "disagree": 0}, "on_each_pair's_order": {"agree": 14, "disagree": 0, "too_close_to_tell": 22}, "mean_difference": -80.6, "mean_absolute_difference_as_percent_of_the_mean_size": 2.7, "mean_absolute_difference_in_changes_between_members_as_percent_of_their_mean_size": 26.0}, "PBEsol against r²SCAN+rVV10": {"on_each_member's_sign": {"agree": 8, "disagree": 0}, "on_each_pair's_order": {"agree": 6, "disagree": 0, "too_close_to_tell": 22}, "mean_difference": -73.9, "mean_absolute_difference_as_percent_of_the_mean_size": 2.5, "mean_absolute_difference_in_changes_between_members_as_percent_of_their_mean_size": null}}}, {"quantity": "the harmonic wavenumber of the mean scissor of CH₂ on C and N, after the step, in cm⁻¹", "methods_and_checks": [{"for": ["Ge(100)-(2×1), with one H on each dimer atom", "Ge(100)-(2×1), with one OH and one H on each dimer, and every OH on the same side of the row", "Si(100)-(2×1), with one H on each dimer atom", "Si(100)-(2×1), with one NH₂ and one H on each dimer, and every NH₂ on the same side of the row", "Si₀.₅Ge₀.₅(100)-(2×1), with one H on each dimer atom"], "about": "Plane-wave PAW DFT on slabs in VASP 6.6.1, with each method's force constants at its own minimum, for the atoms around the named group alone. In the quantity's name, M stands for an added group's central atom, A for one of the face's own atoms other than C, N, O or a chalcogen, and Hal for a halogen. A mean is over r²SCAN+rVV10's modes of that motion, by our code's assignment, whatever their phase or intensity, so neither it nor a highest mode need be where a member's band peaks. The other methods' modes are matched to those. Anharmonicity, which these values lack, lowers a stretch of H by about 4%, or more if it's hydrogen-bonded. Against 31 measured bands of groups on semiconductors, r²SCAN+rVV10's wavenumbers (with anharmonicity for stretches of H, and otherwise harmonic) are a median 0.6% off, or 12 cm⁻¹, with 12 too high. 30 are within 6%, and the worst is 7% off. Of 23 differences of 20 cm⁻¹ or more between like bands, 23 have the right sign, and their median error is 30%. That passed our marks, which were a median of 2.5%, nine in ten within 6%, four signs in five, and differences to 50%."}, {"for": ["amorphous SiO₂ with 4.1 OH per nm²", "α-cristobalite SiO₂(101) with 4.9 NH₂ per nm²", "β-Si₃N₄(0001) with 6.0 NH₂ and 6.0 NH per nm²"], "about": "Plane-wave PAW DFT on slabs in VASP 6.6.1, with each method's force constants at its own minimum, for the atoms around the named group alone. In the quantity's name, M stands for an added group's central atom, A for one of the face's own atoms other than C, N, O or a chalcogen, and Hal for a halogen. A mean is over r²SCAN+rVV10's modes of that motion, by our code's assignment, whatever their phase or intensity, so neither it nor a highest mode need be where a member's band peaks. The other methods' modes are matched to those. Anharmonicity, which these values lack, lowers a stretch of H by about 4%, or more if it's hydrogen-bonded. Against 27 measured bands of groups on oxides and nitrides, mostly as powders or films, r²SCAN+rVV10's wavenumbers (with anharmonicity for stretches of H, and otherwise harmonic) are a median 1.5% off, or 27 cm⁻¹, with 11 too high. 25 are within 6%, and the worst is 9% off. Of 24 differences of 20 cm⁻¹ or more between like bands, 19 have the right sign, and their median error is 60%. 2 more measured bands couldn't be matched with a calculated one. 1 hadn't finished, and couldn't turn the verdict. That missed our marks, which were a median of 2.5%, nine in ten within 6%, four signs in five, and differences to 50%."}], "members": [{"member": "Ge(100)-(2×1), with one H on each dimer atom", "r²SCAN+rVV10": 1481.0, "rev-vdW-DF2": 1437.0, "PBEsol": 1414.0}, {"member": "Ge(100)-(2×1), with one OH and one H on each dimer, and every OH on the same side of the row", "r²SCAN+rVV10": 1490.0, "rev-vdW-DF2": 1446.0, "PBEsol": 1427.0}, {"member": "Si(100)-(2×1), with one H on each dimer atom", "r²SCAN+rVV10": 1474.0, "rev-vdW-DF2": 1431.0, "PBEsol": 1408.0}, {"member": "Si(100)-(2×1), with one NH₂ and one H on each dimer, and every NH₂ on the same side of the row", "r²SCAN+rVV10": 1467.0, "rev-vdW-DF2": 1425.0, "PBEsol": 1400.0}, {"member": "Si₀.₅Ge₀.₅(100)-(2×1), with one H on each dimer atom", "r²SCAN+rVV10": 1473.0, "rev-vdW-DF2": 1429.0, "PBEsol": 1406.0}, {"member": "amorphous SiO₂ with 4.1 OH per nm²", "r²SCAN+rVV10": 1495.0, "rev-vdW-DF2": 1450.0}, {"member": "α-cristobalite SiO₂(101) with 4.9 NH₂ per nm²", "r²SCAN+rVV10": 1489.0, "rev-vdW-DF2": 1446.0, "PBEsol": 1422.0}, {"member": "β-Si₃N₄(0001) with 6.0 NH₂ and 6.0 NH per nm²", "r²SCAN+rVV10": 1469.0, "rev-vdW-DF2": 1425.0, "PBEsol": 1397.0}], "agreement": {"margin": 10.0, "all methods": {"on_each_member's_sign": {"agree": 8, "disagree": 0}, "on_each_pair's_order": {"agree": 15, "disagree": 0, "too_close_to_tell": 13}}, "rev-vdW-DF2 against r²SCAN+rVV10": {"on_each_member's_sign": {"agree": 8, "disagree": 0}, "on_each_pair's_order": {"agree": 15, "disagree": 0, "too_close_to_tell": 13}, "mean_difference": -43.6, "mean_absolute_difference_as_percent_of_the_mean_size": 2.9, "mean_absolute_difference_in_changes_between_members_as_percent_of_their_mean_size": 8.1}, "PBEsol against r²SCAN+rVV10": {"on_each_member's_sign": {"agree": 7, "disagree": 0}, "on_each_pair's_order": {"agree": 10, "disagree": 0, "too_close_to_tell": 11}, "mean_difference": -67.0, "mean_absolute_difference_as_percent_of_the_mean_size": 4.5, "mean_absolute_difference_in_changes_between_members_as_percent_of_their_mean_size": 24.8}}}, {"quantity": "the harmonic wavenumber of the mean O–H stretch of hydrogen-bonded OH on A, after the step, in cm⁻¹", "methods_and_checks": [{"for": ["Ge(100)-(2×1), with one OH and one H on each dimer, and every OH on the same side of the row", "Si(100)-(2×1), with one OH and one H on each dimer, and every OH on the same side of the row"], "about": "Plane-wave PAW DFT on slabs in VASP 6.6.1, with each method's force constants at its own minimum, for the atoms around the named group alone. In the quantity's name, M stands for an added group's central atom, A for one of the face's own atoms other than C, N, O or a chalcogen, and Hal for a halogen. A mean is over r²SCAN+rVV10's modes of that motion, by our code's assignment, whatever their phase or intensity, so neither it nor a highest mode need be where a member's band peaks. The other methods' modes are matched to those. Anharmonicity, which these values lack, lowers a stretch of H by about 4%, or more if it's hydrogen-bonded. Against 31 measured bands of groups on semiconductors, r²SCAN+rVV10's wavenumbers (with anharmonicity for stretches of H, and otherwise harmonic) are a median 0.6% off, or 12 cm⁻¹, with 12 too high. 30 are within 6%, and the worst is 7% off. Of 23 differences of 20 cm⁻¹ or more between like bands, 23 have the right sign, and their median error is 30%. That passed our marks, which were a median of 2.5%, nine in ten within 6%, four signs in five, and differences to 50%."}, {"for": ["α-cristobalite SiO₂(101) with 4.9 single silanols per nm²"], "about": "Plane-wave PAW DFT on slabs in VASP 6.6.1, with each method's force constants at its own minimum, for the atoms around the named group alone. In the quantity's name, M stands for an added group's central atom, A for one of the face's own atoms other than C, N, O or a chalcogen, and Hal for a halogen. A mean is over r²SCAN+rVV10's modes of that motion, by our code's assignment, whatever their phase or intensity, so neither it nor a highest mode need be where a member's band peaks. The other methods' modes are matched to those. Anharmonicity, which these values lack, lowers a stretch of H by about 4%, or more if it's hydrogen-bonded. Against 27 measured bands of groups on oxides and nitrides, mostly as powders or films, r²SCAN+rVV10's wavenumbers (with anharmonicity for stretches of H, and otherwise harmonic) are a median 1.5% off, or 27 cm⁻¹, with 11 too high. 25 are within 6%, and the worst is 9% off. Of 24 differences of 20 cm⁻¹ or more between like bands, 19 have the right sign, and their median error is 60%. 2 more measured bands couldn't be matched with a calculated one. 1 hadn't finished, and couldn't turn the verdict. That missed our marks, which were a median of 2.5%, nine in ten within 6%, four signs in five, and differences to 50%."}], "members": [{"member": "Ge(100)-(2×1), with one OH and one H on each dimer, and every OH on the same side of the row", "note": "Here it's the mean O–H stretch of hydrogen-bonded OH on Ge.", "r²SCAN+rVV10": 3241.0, "rev-vdW-DF2": 3108.0, "PBEsol": 2970.0}, {"member": "Si(100)-(2×1), with one OH and one H on each dimer, and every OH on the same side of the row", "note": "Here it's the mean O–H stretch of hydrogen-bonded OH on Si.", "r²SCAN+rVV10": 3067.0, "rev-vdW-DF2": 2968.0, "PBEsol": 2739.0}, {"member": "α-cristobalite SiO₂(101) with 4.9 single silanols per nm²", "note": "Here it's the mean O–H stretch of hydrogen-bonded OH on Si.", "r²SCAN+rVV10": 2641.0, "rev-vdW-DF2": 2272.0}], "agreement": {"margin": 10.0, "all methods": {"on_each_member's_sign": {"agree": 3, "disagree": 0}, "on_each_pair's_order": {"agree": 3, "disagree": 0}}, "rev-vdW-DF2 against r²SCAN+rVV10": {"on_each_member's_sign": {"agree": 3, "disagree": 0}, "on_each_pair's_order": {"agree": 3, "disagree": 0}, "mean_difference": -200.0, "mean_absolute_difference_as_percent_of_the_mean_size": 6.7, "mean_absolute_difference_in_changes_between_members_as_percent_of_their_mean_size": 45.0}, "PBEsol against r²SCAN+rVV10": {"on_each_member's_sign": {"agree": 2, "disagree": 0}, "on_each_pair's_order": {"agree": 1, "disagree": 0}, "mean_difference": -300.0, "mean_absolute_difference_as_percent_of_the_mean_size": 9.5, "mean_absolute_difference_in_changes_between_members_as_percent_of_their_mean_size": 32.8}}}, {"quantity": "the harmonic wavenumber of the highest heavy-atom stretch of O on A and M, after the step, in cm⁻¹", "methods_and_checks": ["Plane-wave PAW DFT on slabs in VASP 6.6.1, with each method's force constants at its own minimum, for the atoms around the named group alone. In the quantity's name, M stands for an added group's central atom, A for one of the face's own atoms other than C, N, O or a chalcogen, and Hal for a halogen. A mean is over r²SCAN+rVV10's modes of that motion, by our code's assignment, whatever their phase or intensity, so neither it nor a highest mode need be where a member's band peaks. The other methods' modes are matched to those. Anharmonicity, which these values lack, lowers a stretch of H by about 4%, or more if it's hydrogen-bonded. Against 31 measured bands of groups on semiconductors, r²SCAN+rVV10's wavenumbers (with anharmonicity for stretches of H, and otherwise harmonic) are a median 0.6% off, or 12 cm⁻¹, with 12 too high. 30 are within 6%, and the worst is 7% off. Of 23 differences of 20 cm⁻¹ or more between like bands, 23 have the right sign, and their median error is 30%. That passed our marks, which were a median of 2.5%, nine in ten within 6%, four signs in five, and differences to 50%."], "members": [{"member": "Ge(100)-(2×1), with one OH and one H on each dimer, and every OH on the same side of the row", "note": "Here it's the highest heavy-atom stretch of O on Ge and Hf.", "r²SCAN+rVV10": 854.0, "rev-vdW-DF2": 817.0, "PBEsol": 828.0}, {"member": "Si(100)-(2×1), with one OH and one H on each dimer, and every OH on the same side of the row", "note": "Here it's the highest heavy-atom stretch of O on Hf and Si.", "r²SCAN+rVV10": 965.0, "rev-vdW-DF2": 927.0, "PBEsol": 937.0}], "agreement": {"margin": 10.0, "all methods": {"on_each_member's_sign": {"agree": 2, "disagree": 0}, "on_each_pair's_order": {"agree": 1, "disagree": 0}}, "rev-vdW-DF2 against r²SCAN+rVV10": {"on_each_member's_sign": {"agree": 2, "disagree": 0}, "on_each_pair's_order": {"agree": 1, "disagree": 0}, "mean_difference": -37.5, "mean_absolute_difference_as_percent_of_the_mean_size": 4.1, "mean_absolute_difference_in_changes_between_members_as_percent_of_their_mean_size": 0.9}, "PBEsol against r²SCAN+rVV10": {"on_each_member's_sign": {"agree": 2, "disagree": 0}, "on_each_pair's_order": {"agree": 1, "disagree": 0}, "mean_difference": -27.0, "mean_absolute_difference_as_percent_of_the_mean_size": 3.0, "mean_absolute_difference_in_changes_between_members_as_percent_of_their_mean_size": 1.8}}}, {"quantity": "the harmonic wavenumber of the mean N–H stretch of NH on A and M, after the step, in cm⁻¹", "methods_and_checks": [{"for": ["Si(100)-(2×1), with one NH₂ and one H on each dimer, and every NH₂ on the same side of the row"], "about": "Plane-wave PAW DFT on slabs in VASP 6.6.1, with each method's force constants at its own minimum, for the atoms around the named group alone. In the quantity's name, M stands for an added group's central atom, A for one of the face's own atoms other than C, N, O or a chalcogen, and Hal for a halogen. A mean is over r²SCAN+rVV10's modes of that motion, by our code's assignment, whatever their phase or intensity, so neither it nor a highest mode need be where a member's band peaks. The other methods' modes are matched to those. Anharmonicity, which these values lack, lowers a stretch of H by about 4%, or more if it's hydrogen-bonded. Against 31 measured bands of groups on semiconductors, r²SCAN+rVV10's wavenumbers (with anharmonicity for stretches of H, and otherwise harmonic) are a median 0.6% off, or 12 cm⁻¹, with 12 too high. 30 are within 6%, and the worst is 7% off. Of 23 differences of 20 cm⁻¹ or more between like bands, 23 have the right sign, and their median error is 30%. That passed our marks, which were a median of 2.5%, nine in ten within 6%, four signs in five, and differences to 50%."}, {"for": ["α-cristobalite SiO₂(101) with 4.9 NH₂ per nm²"], "about": "Plane-wave PAW DFT on slabs in VASP 6.6.1, with each method's force constants at its own minimum, for the atoms around the named group alone. In the quantity's name, M stands for an added group's central atom, A for one of the face's own atoms other than C, N, O or a chalcogen, and Hal for a halogen. A mean is over r²SCAN+rVV10's modes of that motion, by our code's assignment, whatever their phase or intensity, so neither it nor a highest mode need be where a member's band peaks. The other methods' modes are matched to those. Anharmonicity, which these values lack, lowers a stretch of H by about 4%, or more if it's hydrogen-bonded. Against 27 measured bands of groups on oxides and nitrides, mostly as powders or films, r²SCAN+rVV10's wavenumbers (with anharmonicity for stretches of H, and otherwise harmonic) are a median 1.5% off, or 27 cm⁻¹, with 11 too high. 25 are within 6%, and the worst is 9% off. Of 24 differences of 20 cm⁻¹ or more between like bands, 19 have the right sign, and their median error is 60%. 2 more measured bands couldn't be matched with a calculated one. 1 hadn't finished, and couldn't turn the verdict. That missed our marks, which were a median of 2.5%, nine in ten within 6%, four signs in five, and differences to 50%."}], "members": [{"member": "Si(100)-(2×1), with one NH₂ and one H on each dimer, and every NH₂ on the same side of the row", "note": "Here it's the mean N–H stretch of NH on Hf and Si.", "r²SCAN+rVV10": 3469.0, "rev-vdW-DF2": 3364.0, "PBEsol": 3395.0}, {"member": "α-cristobalite SiO₂(101) with 4.9 NH₂ per nm²", "note": "Here it's the mean N–H stretch of NH on Hf and Si.", "r²SCAN+rVV10": 3469.0, "rev-vdW-DF2": 3366.0, "PBEsol": 3385.0}], "agreement": {"margin": 10.0, "all methods": {"on_each_member's_sign": {"agree": 2, "disagree": 0}, "on_each_pair's_order": {"agree": 0, "disagree": 0, "too_close_to_tell": 1}}, "rev-vdW-DF2 against r²SCAN+rVV10": {"on_each_member's_sign": {"agree": 2, "disagree": 0}, "on_each_pair's_order": {"agree": 0, "disagree": 0, "too_close_to_tell": 1}, "mean_difference": -104.0, "mean_absolute_difference_as_percent_of_the_mean_size": 3.0, "mean_absolute_difference_in_changes_between_members_as_percent_of_their_mean_size": null}, "PBEsol against r²SCAN+rVV10": {"on_each_member's_sign": {"agree": 2, "disagree": 0}, "on_each_pair's_order": {"agree": 0, "disagree": 0, "too_close_to_tell": 1}, "mean_difference": -79.0, "mean_absolute_difference_as_percent_of_the_mean_size": 2.3, "mean_absolute_difference_in_changes_between_members_as_percent_of_their_mean_size": null}}}, {"quantity": "the harmonic wavenumber of the mean N–H stretch of NH₂ on A and M, after the step, in cm⁻¹", "methods_and_checks": [{"for": ["Si(100)-(2×1), with one NH₂ and one H on each dimer, and every NH₂ on the same side of the row"], "about": "Plane-wave PAW DFT on slabs in VASP 6.6.1, with each method's force constants at its own minimum, for the atoms around the named group alone. In the quantity's name, M stands for an added group's central atom, A for one of the face's own atoms other than C, N, O or a chalcogen, and Hal for a halogen. A mean is over r²SCAN+rVV10's modes of that motion, by our code's assignment, whatever their phase or intensity, so neither it nor a highest mode need be where a member's band peaks. The other methods' modes are matched to those. Anharmonicity, which these values lack, lowers a stretch of H by about 4%, or more if it's hydrogen-bonded. Against 31 measured bands of groups on semiconductors, r²SCAN+rVV10's wavenumbers (with anharmonicity for stretches of H, and otherwise harmonic) are a median 0.6% off, or 12 cm⁻¹, with 12 too high. 30 are within 6%, and the worst is 7% off. Of 23 differences of 20 cm⁻¹ or more between like bands, 23 have the right sign, and their median error is 30%. That passed our marks, which were a median of 2.5%, nine in ten within 6%, four signs in five, and differences to 50%."}, {"for": ["β-Si₃N₄(0001) with 6.0 NH₂ and 6.0 NH per nm²"], "about": "Plane-wave PAW DFT on slabs in VASP 6.6.1, with each method's force constants at its own minimum, for the atoms around the named group alone. In the quantity's name, M stands for an added group's central atom, A for one of the face's own atoms other than C, N, O or a chalcogen, and Hal for a halogen. A mean is over r²SCAN+rVV10's modes of that motion, by our code's assignment, whatever their phase or intensity, so neither it nor a highest mode need be where a member's band peaks. The other methods' modes are matched to those. Anharmonicity, which these values lack, lowers a stretch of H by about 4%, or more if it's hydrogen-bonded. Against 27 measured bands of groups on oxides and nitrides, mostly as powders or films, r²SCAN+rVV10's wavenumbers (with anharmonicity for stretches of H, and otherwise harmonic) are a median 1.5% off, or 27 cm⁻¹, with 11 too high. 25 are within 6%, and the worst is 9% off. Of 24 differences of 20 cm⁻¹ or more between like bands, 19 have the right sign, and their median error is 60%. 2 more measured bands couldn't be matched with a calculated one. 1 hadn't finished, and couldn't turn the verdict. That missed our marks, which were a median of 2.5%, nine in ten within 6%, four signs in five, and differences to 50%."}], "members": [{"member": "Si(100)-(2×1), with one NH₂ and one H on each dimer, and every NH₂ on the same side of the row", "note": "Here it's the mean N–H stretch of NH₂ on Hf and Si.", "r²SCAN+rVV10": 3426.0, "rev-vdW-DF2": 3317.0, "PBEsol": 3342.0}, {"member": "β-Si₃N₄(0001) with 6.0 NH₂ and 6.0 NH per nm²", "note": "Here it's the mean N–H stretch of NH₂ on Hf and Si.", "r²SCAN+rVV10": 3484.0, "rev-vdW-DF2": 3376.0, "PBEsol": 3386.0}], "agreement": {"margin": 10.0, "all methods": {"on_each_member's_sign": {"agree": 2, "disagree": 0}, "on_each_pair's_order": {"agree": 1, "disagree": 0}}, "rev-vdW-DF2 against r²SCAN+rVV10": {"on_each_member's_sign": {"agree": 2, "disagree": 0}, "on_each_pair's_order": {"agree": 1, "disagree": 0}, "mean_difference": -108.0, "mean_absolute_difference_as_percent_of_the_mean_size": 3.1, "mean_absolute_difference_in_changes_between_members_as_percent_of_their_mean_size": 1.7}, "PBEsol against r²SCAN+rVV10": {"on_each_member's_sign": {"agree": 2, "disagree": 0}, "on_each_pair's_order": {"agree": 1, "disagree": 0}, "mean_difference": -91.0, "mean_absolute_difference_as_percent_of_the_mean_size": 2.6, "mean_absolute_difference_in_changes_between_members_as_percent_of_their_mean_size": 24.1}}}, {"quantity": "the harmonic wavenumber of the mean N–H stretch of hydrogen-bonded NH₂ on A, after the step, in cm⁻¹", "methods_and_checks": ["Plane-wave PAW DFT on slabs in VASP 6.6.1, with each method's force constants at its own minimum, for the atoms around the named group alone. In the quantity's name, M stands for an added group's central atom, A for one of the face's own atoms other than C, N, O or a chalcogen, and Hal for a halogen. A mean is over r²SCAN+rVV10's modes of that motion, by our code's assignment, whatever their phase or intensity, so neither it nor a highest mode need be where a member's band peaks. The other methods' modes are matched to those. Anharmonicity, which these values lack, lowers a stretch of H by about 4%, or more if it's hydrogen-bonded. Against 27 measured bands of groups on oxides and nitrides, mostly as powders or films, r²SCAN+rVV10's wavenumbers (with anharmonicity for stretches of H, and otherwise harmonic) are a median 1.5% off, or 27 cm⁻¹, with 11 too high. 25 are within 6%, and the worst is 9% off. Of 24 differences of 20 cm⁻¹ or more between like bands, 19 have the right sign, and their median error is 60%. 2 more measured bands couldn't be matched with a calculated one. 1 hadn't finished, and couldn't turn the verdict. That missed our marks, which were a median of 2.5%, nine in ten within 6%, four signs in five, and differences to 50%."], "members": [{"member": "α-cristobalite SiO₂(101) with 4.9 NH₂ per nm²", "note": "Here it's the mean N–H stretch of hydrogen-bonded NH₂ on Si.", "r²SCAN+rVV10": 3468.0, "rev-vdW-DF2": 3360.0, "PBEsol": 3315.0}, {"member": "β-Si₃N₄(0001) with 6.0 NH₂ and 6.0 NH per nm²", "note": "Here it's the mean N–H stretch of hydrogen-bonded NH₂ on Si.", "r²SCAN+rVV10": 3474.0, "rev-vdW-DF2": 3355.0, "PBEsol": 3347.0}], "agreement": {"margin": 10.0, "all methods": {"on_each_member's_sign": {"agree": 2, "disagree": 0}, "on_each_pair's_order": {"agree": 0, "disagree": 0, "too_close_to_tell": 1}}, "rev-vdW-DF2 against r²SCAN+rVV10": {"on_each_member's_sign": {"agree": 2, "disagree": 0}, "on_each_pair's_order": {"agree": 0, "disagree": 0, "too_close_to_tell": 1}, "mean_difference": -114.0, "mean_absolute_difference_as_percent_of_the_mean_size": 3.3, "mean_absolute_difference_in_changes_between_members_as_percent_of_their_mean_size": null}, "PBEsol against r²SCAN+rVV10": {"on_each_member's_sign": {"agree": 2, "disagree": 0}, "on_each_pair's_order": {"agree": 0, "disagree": 0, "too_close_to_tell": 1}, "mean_difference": -140.0, "mean_absolute_difference_as_percent_of_the_mean_size": 4.0, "mean_absolute_difference_in_changes_between_members_as_percent_of_their_mean_size": null}}}]}